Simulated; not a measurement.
{"formula": "Cu3In3O8", "space_group": "P2_1/c", "property": "effective masses", "method": {"name": "r²SCAN without spin–orbit coupling or phonons, as the bare bands' conductivity masses, averaged over each edge's carriers at 300 K", "program": "The DFT code and BoltzTraP2 26.3.1", "known_error": "We have no test on magnets or on bands as narrow as its electrons' and holes', whose masses depend strongly on the functional, and whose real carriers often hop as small polarons."}, "notes": ["A carrier's mass is the harmonic mean over directions.", "The distance to the next band is the least at one k-point, among the states within 0.1 eV of the edge.", "Spin–orbit coupling on its heavy atoms can change the masses markedly.", "The moments are held in their order, which a real crystal may have lost at 300 K. Another order, even of nearly the same energy, can halve or double a heavy mass.", "The remaining notes are on the crystal's structure and ground state.", "r²SCAN can choose the wrong magnetic order, or give one to a crystal that really has none."], "caution": "Some of these results are doubtful; see the notes after them.", "structure": {"cell": {"a": 6.11, "b": 10.066, "c": 5.894, "beta": 110.75}, "sites": [["Cu", "2a", 0, 0, 0], ["Cu", "4e", 0.0242, 0.1922, 0.4954], ["In", "2d", 0.5, 0, 0.5], ["In", "4e", 0.4496, 0.6671, 0.477], ["O", "4e", 0.0197, 0.6511, 0.3353], ["O", "4e", 0.2975, 0.6561, 0.0792], ["O", "4e", 0.3227, 0.0128, 0.1031], ["O", "4e", 0.3522, 0.1724, 0.6242]], "relaxed_in": "r²SCAN", "starting_structure": "a calculated one from the Materials Project"}, "values": {"electron_mass_mₑ": 5.3, "electron_masses_by_direction_mₑ": {"along b": 3.9, "normal to the bc plane": 4.3, "along c": 14}, "electron_density_of_states_mass_mₑ": 10, "effective_density_of_conduction_states_at_300_K_per_cm3": 8e+20, "distance_to_the_next_conduction_band_of_its_spin_eV": 0.0, "hole_mass_mₑ": 6.5, "hole_masses_by_direction_mₑ": {"along b": 4.1, "at 6° from c": 6.4, "at 6° from the normal to the bc plane": 17}, "hole_density_of_states_mass_mₑ": 9.4, "effective_density_of_valence_states_at_300_K_per_cm3": 7.2e+20, "distance_to_the_next_valence_band_of_its_spin_eV": 0.0}, "ground_state": {"method": "r²SCAN", "program": "dft", "energy_above_hull_meV_per_atom": 32, "magnetic_order": "antiferromagnetic"}, "notes_on_the_results": {"notes": ["HSE06 puts a band edge in another valley, so the masses may differ from these.", "The gap of these bands, 0.71 eV, is well under HSE06's, 2.04, but HSE06 can overstate the gaps of such compounds, so either may be the nearer.", "The magnetic cell is twice as large as the crystal's primitive cell. That folds the bands, so the next band can be the same one, brought from another wavevector.", "The remaining notes are on the crystal's structure and ground state.", "Without a U, the gap in r²SCAN of a compound with moments on an open d shell can be several times too narrow."]}, "run_times": {"this_property": ["r²SCAN single point with band energies, 10 runs (56 atoms, 72 k-points, spin-polarised): from 72 s (bands at 2 k-points) to 4.8 min (bands at 193 k-points) on 16 vCPUs (AMD EPYC), summing to 32 min.", "BoltzTraP2, band interpolation and Boltzmann transport (56 atoms, 20 bands, 487 irreducible k-points): 16 s on 4 vCPUs (AMD EPYC).", "Together these used 8.5 vCPU-hours."]}}